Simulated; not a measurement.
{"formula": "Cu2ZnGeS4", "space_group": "I-42m", "property": "electric field gradients and quadrupole couplings", "method": {"name": "r²SCAN", "program": "dft", "known_error": "In our tests on 74 crystals, 83 quadrupole couplings of various elements lay typically 10% from the measured ones, and within 25% four times in five, though small ones can be far off."}, "notes": ["The gradients are for atoms at rest. Vzz is the tensor's principal value of largest size. A coupling is the size of eQVzz/h, for the isotope's tabulated quadrupole moment Q (Stone, IAEA, INDC(NDS)-0833, 2021).", "The remaining notes are on the crystal's structure and ground state.", "r²SCAN puts Cu's and Ag's filled d levels too high, so such a compound's gap is typically 0.6 to 1.1 eV too narrow, and can close."], "values": {"sites": {"Cu": {"Vzz_1e21_V_per_m2": -1.66, "asymmetry": 0.0, "Vzz_axis": "along c", "isotope": "63Cu", "quadrupole_coupling_size_MHz": 8.81, "highest_NQR_line_MHz": 4.41}, "Zn": {"Vzz_1e21_V_per_m2": 2.18, "asymmetry": 0.0, "isotope": "67Zn", "quadrupole_coupling_size_MHz": 6.42, "highest_NQR_line_MHz": 1.93}, "Ge": {"Vzz_1e21_V_per_m2": 0.53, "asymmetry": 0.0, "isotope": "73Ge", "quadrupole_coupling_size_MHz": 2.5, "highest_NQR_line_MHz": 0.417}, "S": {"Vzz_1e21_V_per_m2": 12.5, "asymmetry": 0.37, "isotope": "33S", "quadrupole_coupling_size_MHz": 21.0, "highest_NQR_line_MHz": 10.7}}}, "structure": {"cell": {"a": 5.28, "c": 10.626}, "sites": [["Cu", "4d", 0, 0.5, 0.25], ["Zn", "2a", 0, 0, 0], ["Ge", "2b", 0, 0, 0.5], ["S", "8i", 0.2422, 0.2422, 0.373]], "relaxed_in": "r²SCAN", "starting_structure": "a calculated one from the Materials Project"}, "ground_state": {"method": "r²SCAN", "program": "dft", "energy_above_hull_meV_per_atom": 0, "magnetic_order": "none"}, "notes_on_the_results": {"notes": ["By Löwdin's projections, Cu's d orbitals hold 9.80 electrons, and dxy + dx²−y² − (dxz + dyz)/2 − dz² is −0.02, with z along the axis of Vzz. These counts move charge from anions to cations, so they compare only between sites with like neighbours, and to about 0.03 electron. A positive imbalance makes Vzz more positive, but uneven p orbitals, which aren't counted, often outweigh it."]}, "run_times": {"this_property": ["r²SCAN single point with electric field gradients (8 atoms, 245 k-points): 17 s on 4 vCPUs (Intel Xeon).", "r²SCAN single point (8 atoms, 245 k-points): 7 s on 4 vCPUs (AMD EPYC).", "Together these used 96 vCPU-seconds."]}}